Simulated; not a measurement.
{"series": "recombinative desorption, as the cover of the other sites changes (reaction: Cl* + H* → HCl(g); crystal: Si; face: (001)-2×1; a guest atom: with one As atom just under the site; at neighbouring atoms of two dimers in one row (Si–Cl and Si–H))", "what_changes": "the cover of the other sites", "about": "These values are gathered from the members' own records, and the series may have further members that aren't given here. A pair of members is compared in the methods that have both. The methods disagree on it if two put it in opposite orders, each by more than any stated margin, and it's otherwise too close to tell if one is within that margin. Signs are counted likewise. A percentage is null where the mean size is within the margin. Agreement between methods doesn't show that they're right.", "quantities": [{"quantity": "the largest rise on the whole way from the reactants to the products, any desorption included, in eV", "methods_and_checks": ["Plane-wave PAW DFT on slabs in the DFT code, with no zero-point terms. A learned potential proposed the structures, r²SCAN+rVV10 converged them, and any other method is a single point on those. This sort of step missed our check against measurements. Against 6 measured barriers to the desorption of H₂ from Si, Ge and diamond, and of HCl and HBr from Ge, with zero-point terms added and the lowest of our mechanisms for each, r²SCAN+rVV10 was off by 0.33 eV on average (15% of their mean size), and too high in 4. On the same structures the error was 0.34 eV (15%) in HSE06-D3(BJ), 0.43 eV (19%) in rev-vdW-DF2, 0.49 eV (21%) in RPBE. Of 8 differences over 0.3 eV between those cases, r²SCAN+rVV10 had the right sign in 8, and was off by 0.63 eV (39%) on average. Most of the references rest on desorption peaks with an assumed prefactor, and are uncertain by about 15%. The largest misses, on diamond, are each for one mechanism. RPBE has no dispersion term, so can put a state that dispersion binds, as it does a large adsorbed molecule, far too high. The methods' agreement is therefore also counted without it."], "members": [{"member": "H", "note": "The program warned of one of its states in HSE06-D3(BJ).", "r²SCAN+rVV10": 2.18, "HSE06-D3(BJ)": 2.08, "rev-vdW-DF2": 2.03, "RPBE": 1.77}, {"member": "none", "note": "No saddle was found. The program warned of one of its states in HSE06-D3(BJ).", "r²SCAN+rVV10": 2.92, "HSE06-D3(BJ)": 2.89, "rev-vdW-DF2": 2.61, "RPBE": 2.28}], "agreement": {"margin": 0.03, "all methods but RPBE": {"on_each_member's_sign": {"agree": 2, "disagree": 0}, "on_each_pair's_order": {"agree": 1, "disagree": 0}}, "all methods": {"on_each_member's_sign": {"agree": 2, "disagree": 0}, "on_each_pair's_order": {"agree": 1, "disagree": 0}}, "HSE06-D3(BJ) against r²SCAN+rVV10": {"on_each_member's_sign": {"agree": 2, "disagree": 0}, "on_each_pair's_order": {"agree": 1, "disagree": 0}, "mean_difference": -0.065, "mean_absolute_difference_as_percent_of_the_mean_size": 2.5, "mean_absolute_difference_in_changes_between_members_as_percent_of_their_mean_size": 9.5}, "rev-vdW-DF2 against r²SCAN+rVV10": {"on_each_member's_sign": {"agree": 2, "disagree": 0}, "on_each_pair's_order": {"agree": 1, "disagree": 0}, "mean_difference": -0.23, "mean_absolute_difference_as_percent_of_the_mean_size": 9.0, "mean_absolute_difference_in_changes_between_members_as_percent_of_their_mean_size": 21.6}, "RPBE against r²SCAN+rVV10": {"on_each_member's_sign": {"agree": 2, "disagree": 0}, "on_each_pair's_order": {"agree": 1, "disagree": 0}, "mean_difference": -0.525, "mean_absolute_difference_as_percent_of_the_mean_size": 20.6, "mean_absolute_difference_in_changes_between_members_as_percent_of_their_mean_size": 31.1}}}, {"quantity": "the reaction energy, in eV", "methods_and_checks": ["Plane-wave PAW DFT on slabs in the DFT code, with no zero-point terms. A learned potential proposed the structures, r²SCAN+rVV10 converged them, and any other method is a single point on those. This sort of step missed our check against measurements. Against 6 measured barriers to the desorption of H₂ from Si, Ge and diamond, and of HCl and HBr from Ge, with zero-point terms added and the lowest of our mechanisms for each, r²SCAN+rVV10 was off by 0.33 eV on average (15% of their mean size), and too high in 4. On the same structures the error was 0.34 eV (15%) in HSE06-D3(BJ), 0.43 eV (19%) in rev-vdW-DF2, 0.49 eV (21%) in RPBE. Of 8 differences over 0.3 eV between those cases, r²SCAN+rVV10 had the right sign in 8, and was off by 0.63 eV (39%) on average. Most of the references rest on desorption peaks with an assumed prefactor, and are uncertain by about 15%. The largest misses, on diamond, are each for one mechanism. RPBE has no dispersion term, so can put a state that dispersion binds, as it does a large adsorbed molecule, far too high. The methods' agreement is therefore also counted without it."], "members": [{"member": "H", "note": "The program warned of one of its states in HSE06-D3(BJ).", "r²SCAN+rVV10": 2.18, "HSE06-D3(BJ)": 2.08, "rev-vdW-DF2": 2.03, "RPBE": 1.66}, {"member": "none", "note": "The program warned of one of its states in HSE06-D3(BJ).", "r²SCAN+rVV10": 2.92, "HSE06-D3(BJ)": 2.89, "rev-vdW-DF2": 2.61, "RPBE": 2.28}], "agreement": {"margin": 0.03, "all methods but RPBE": {"on_each_member's_sign": {"agree": 2, "disagree": 0}, "on_each_pair's_order": {"agree": 1, "disagree": 0}}, "all methods": {"on_each_member's_sign": {"agree": 2, "disagree": 0}, "on_each_pair's_order": {"agree": 1, "disagree": 0}}, "HSE06-D3(BJ) against r²SCAN+rVV10": {"on_each_member's_sign": {"agree": 2, "disagree": 0}, "on_each_pair's_order": {"agree": 1, "disagree": 0}, "mean_difference": -0.065, "mean_absolute_difference_as_percent_of_the_mean_size": 2.5, "mean_absolute_difference_in_changes_between_members_as_percent_of_their_mean_size": 9.5}, "rev-vdW-DF2 against r²SCAN+rVV10": {"on_each_member's_sign": {"agree": 2, "disagree": 0}, "on_each_pair's_order": {"agree": 1, "disagree": 0}, "mean_difference": -0.23, "mean_absolute_difference_as_percent_of_the_mean_size": 9.0, "mean_absolute_difference_in_changes_between_members_as_percent_of_their_mean_size": 21.6}, "RPBE against r²SCAN+rVV10": {"on_each_member's_sign": {"agree": 2, "disagree": 0}, "on_each_pair's_order": {"agree": 1, "disagree": 0}, "mean_difference": -0.58, "mean_absolute_difference_as_percent_of_the_mean_size": 22.7, "mean_absolute_difference_in_changes_between_members_as_percent_of_their_mean_size": 16.2}}}]}